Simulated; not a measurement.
{"formula": "CsY5S8", "space_group": "C2/m", "property": "spin–orbit splittings at the band edges", "method": {"name": "r²SCAN with spin–orbit coupling", "program": "dft", "known_error": "In our tests on 11 semiconductors with no atom heavier than tellurium, r²SCAN's split-off energies were typically 5% under the measured ones (in Carrier and Wei, arXiv:cond-mat/0403409), while its gaps are usually too narrow, and its spin splittings have had only one test against measurement (Sakano et al., arXiv:1205.3005)."}, "notes": ["The bands, and so the gap, were made self-consistent with spin–orbit coupling, with no atom moved.", "The crystal has an inversion, which with time reversal keeps every level twofold, so no band's spins are split.", "Coordinates of k are in the reciprocal axes of the conventional cell.", "The remaining notes are on the crystal's structure and ground state.", "The gap in r²SCAN+rVV10 is typically 20 to 30% too narrow, by our tests."], "caution": "Some of these results are doubtful; see the notes after them.", "values": {"r²SCAN_gap_without_the_coupling_eV": 2.57, "r²SCAN_gap_with_the_coupling_eV": 2.55, "valence_top_at": "Γ", "conduction_bottom_at": "zone-boundary point k = (1, 0, 0)", "valence_spin_splitting_meV": 0, "valence_spin_splitting_coefficient_α_eV_Å": 0, "conduction_spin_splitting_meV": 0, "conduction_spin_splitting_coefficient_α_eV_Å": 0}, "structure": {"cell": {"a": 20.308, "b": 3.985, "c": 9.593, "beta": 103.62}, "sites": [["Cs", "2a", 0, 0, 0], ["Y", "2d", 0, 0.5, 0.5], ["Y", "4i", 0.1563, 0, 0.4466], ["Y", "4i", 0.2012, 0, 0.8407], ["S", "4i", 0.0781, 0, 0.6453], ["S", "4i", 0.273, 0, 0.3557], ["S", "4i", 0.3294, 0, 0.0022], ["S", "4i", 0.4179, 0, 0.6898]], "relaxed_in": "r²SCAN+rVV10", "starting_structure": "a calculated one from the Alexandria database"}, "ground_state": {"method": "r²SCAN+rVV10", "program": "dft", "energy_above_hull_meV_per_atom": 21, "magnetic_order": "none"}, "notes_on_the_results": {"notes": ["Without the coupling, the valence edge at Γ has three levels within 105 meV. With it, the second pair of levels there lies 51 meV lower than the first, and the third 155 meV lower. The closest fit to one threefold level has a split-off energy of 101 meV. That doesn't count as a value, since without the coupling another level lies only 246 meV beyond them, and may be among those pairs.", "Without the coupling, the conduction edge isn't a threefold level that lies clear of the other bands, so it gets no split-off energy."]}, "run_times": {"this_property": ["r²SCAN single point (14 atoms, 24 k-points): 11 s on 4 vCPUs (Intel Xeon).", "r²SCAN single point (14 atoms, 120 k-points): 4 s on 16 vCPUs (AMD EPYC).", "r²SCAN single point with band energies (14 atoms, 24 k-points, bands at 76 k-points): 23 s on 16 vCPUs (Intel Xeon).", "r²SCAN single point with band energies, 2 runs (14 atoms, 24 k-points): 18 s (bands at 10 k-points) and 36 s (bands at 28 k-points) on 4 vCPUs (Intel Xeon).", "r²SCAN+SOC single point with band energies (14 atoms, 24 k-points, with a search for the band edges over many further k-points): 8 s on 16 vCPUs (AMD EPYC).", "Together these used 14 vCPU-minutes."]}}